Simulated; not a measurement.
{"formula": "CrMn5Co2", "space_group": "I4/mmm", "property": "plasma frequency and Fermi velocity", "method": {"name": "r²SCAN", "program": "The DFT code and BoltzTraP2 26.3.1", "known_error": "In our tests on 28 metals, its plasma frequencies missed the measured ones by 13% in the median and were mostly too high, most of all in the magnets Fe and FeSn, at 1.7 and 2.6 times the measured."}, "notes": ["BoltzTraP2 interpolated the bands from 480 irreducible k-points. The sums over the Fermi surface are at 300 K, without spin–orbit coupling. The plasma frequency is Drude's, unscreened. All electrons are taken to have one mean free path λ, which isn't calculated. Correlations that make electrons heavier are left out.", "These are the figures of the magnetic order that is given, and can change much with that order.", "The remaining notes are on the crystal's structure and ground state.", "r²SCAN puts the magnetic metals Cr, Fe and Co too low in energy beside many of their compounds, so one that has been made can seem unstable, most of all where that element is among its competing phases.", "r²SCAN can give a metal moments that are too large, or that the real one lacks, and can choose the wrong order.", "r²SCAN's large moments on Mn made several metals' volumes over 5% too large in our tests."], "structure": {"cell": {"a": 5.705, "c": 6.292}, "sites": [["Cr", "2a", 0, 0, 0], ["Mn", "2b", 0, 0, 0.5], ["Mn", "8f", 0.25, 0.25, 0.25], ["Co", "4c", 0, 0.5, 0]], "relaxed_in": "r²SCAN", "starting_structure": "a calculated one from the Alexandria database"}, "values": {"plasma_frequency_eV": 2.73, "rms_fermi_velocity_1e5_m_per_s": 3.14, "resistivity_times_mean_free_path_1e-16_ohm_m2": 22.3, "lowest_plasma_frequency_eV": 2.71, "highest_plasma_frequency_eV": 2.74, "resistivity_times_mean_free_path_along_best_axis_1e-16_ohm_m2": 22.0, "resistivity_times_mean_free_path_along_worst_axis_1e-16_ohm_m2": 22.9, "spin_polarisation_of_current_percent": 24}, "ground_state": {"method": "r²SCAN", "program": "dft", "energy_above_hull_meV_per_atom": 39, "magnetic_order": "ferrimagnetic"}, "notes_on_the_results": {"notes": ["The plasma frequency is 2.74 eV in the ab plane and 2.71 along c, with a root mean square of 2.73.", "The resistivity times λ is 22.0 × 10⁻¹⁶ Ω m² in the ab plane and 22.9 along c, with a harmonic mean of 22.3.", "The mean plasma frequency is 2.15 eV for the majority spin and 1.68 eV for the minority spin, which add in squares. In these sums the two spins have 0.19 and 0.18 states per eV and atom, with root-mean-square velocities of 3.41 and 2.81 × 10⁵ m/s. With one relaxation time, the current's spin polarisation is 24%, in favour of the majority spin."]}, "run_times": {"this_property": ["r²SCAN single point with band energies, 5 runs (8 atoms, 864 k-points, spin-polarised): from 11 s (bands at 75 k-points) to 23 s (bands at 480 k-points) on 16 vCPUs (AMD EPYC), summing to 91 s.", "BoltzTraP2, band interpolation and Boltzmann transport, 3 runs (8 atoms): from 6 s (14 bands, 75 irreducible k-points) to 10 s (15 bands, 480 irreducible k-points) on 4 vCPUs (AMD EPYC), summing to 22 s.", "Together these used 26 vCPU-minutes."]}}